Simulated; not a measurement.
{"material": "amorphous SiO₂/largely crystalline HfO₂ with an oxide layer of 75% Ga and 25% Ti", "family": "dipole layers between amorphous silica and largely crystalline hafnia", "design": {"dopant": "Ga", "codopant": "Ti", "share": 25}, "added_cations_1e14_per_cm2": {"Ga": 5.44, "Ti": 1.81}, "method": "Learned potentials made this structure. NEP89 quenched the two films, and PET-MAD relaxed them, and then, with every mass set to 25 u, melted the middle of the stack at 5000 K, held it at 3200 K for 4.5 ps, cooled it to 1400 K in 9 ps and then to 100 K, and relaxed it. r²SCAN at 500 eV (PAW, Γ point, dipole correction) then relaxed it for up to 12 steps, towards 0.12 eV/Å. Atoms tagged 0 stayed where the potentials put them, and those tagged 2 moved as one body. The undoped stacks' and crystalline oxides' values were calculated beforehand in the DFT code, with the same PAW files. A threshold shift is the vacuum step of a blank, which is the same stack with a layer of HfO₂, less this stack's.", "check_against_measurements": "This method missed its check: for six elements, differences between mean shifts were 0.32 V off, where 0.25 was allowed and predicting no change gives 0.44. That supports a large change's direction, and not its size. The other quantities are unchecked. No measured shift was compared for Ga. Measured with Ti alone, in other stacks: about +0.25 V for 1 nm of its oxide (Maeng et al., Applied Physics Letters 96, 082905, 2010).", "limits": "There is no silicon channel, gate metal or fixed charge, and the layer was put at the interface by hand. The potentials have no explicit long-range electrostatics. PET-MAD's energies favour large dipoles more than r²SCAN's do, so it probably exaggerates differences between layers. The slab's free faces can set its gap. The melt's height is fixed by an assumed volume for each oxide, which the added thickness mostly repeats.", "note": "This is one small glass. Its step scatters from glass to glass by 0.6 to 1.2 V, depending on the layer, so only the mean of many is a prediction. A state's shares are as the DFT code divides it among the atoms, and another division would give other shares.", "zero_of_the_shifts": "The blank only adds HfO₂ to HfO₂, which should shift nothing, yet its vacuum step lies 0.26 ± 0.05 V from that of the stack with no layer, for an unknown cause. So the zero of these shifts is unsure by about that much, and those from the blank were mostly more negative than the measured ones.", "threshold_shift_of_all_cells_V": {"mean": 0.077, "standard_error": 0.066, "cells": 128, "mean_from_the_stack_with_no_layer": 0.342}, "r2SCAN": {"vacuum_step_hafnia_less_silica_eV": -2.362, "slab_gap_eV": 2.987, "highest_filled_state_shares": {"Si": 0.02, "O": 0.96, "Hf": 0.01, "Ga": 0.01, "Ti": 0.0}, "lowest_empty_state_shares": {"Si": 0.01, "O": 0.21, "Hf": 0.01, "Ga": 0.02, "Ti": 0.76}, "threshold_shift_V": 0.882, "largest_force_left_eV_per_angstrom": 0.078, "dopants": {"Ga": {"effective_coordination_number": 3.83, "oxygen_bond_angstrom": 1.843, "share_of_its_oxygens_on_Si": 0.5, "share_of_its_oxygens_on_Hf": 0.5}, "Ti": {"effective_coordination_number": 4.06, "oxygen_bond_angstrom": 1.865, "share_of_its_oxygens_on_Si": 0.38, "share_of_its_oxygens_on_Hf": 0.25}}, "Si_O_Si_bridges": 39, "oxygens_on_one_Si": 18, "O_O_bonds": 0}, "structure_from_the_learned_potentials": {"cell_angstrom": [10.5, 10.5, 29.0], "elements": "Si O Si O O O O O O Si O O Si O O O Si O O O Si O O O Si O O O O O Si O Si Si Si Si Si Si O O O O O Si Si O O O Si O O Si O Si Si O O Si O Si O O O O Si O O O O O Si O O Hf O O O O O O O O Hf Hf O Hf O O Hf O O O O O O O O O Hf Hf Hf Hf Hf Hf Hf O Hf O O O O O Hf Hf Hf Hf O O O Hf O O O Hf O O O Hf O O O O O Hf Hf O O O O Hf O Hf O O Ga Ga O O Ga O Ga Ti O O O O O Ti O O O Ga O O Ga", "tags": "001010011000010001111111000001010000111000110110110101100110010001101110211221221112112121212112221212111221111211212211222211222212122112121221111111111111111111111", "positions_angstrom": [[4.132, 8.754, 6.063], [2.688, 8.373, 5.361], [9.444, 10.109, 16.578], [7.721, 10.191, 6.424], [4.2, 8.553, 15.767], [3.812, 10.216, 6.671], [1.936, 1.716, 6.182], [4.026, 2.909, 10.412], [2.722, 0.943, 15.903], [5.612, 3.394, 6.775], [0.353, 2.418, 8.271], [10.269, 0.332, 6.778], [8.254, 7.881, 8.599], [9.269, 3.132, 10.389], [8.756, 3.938, 8.034], [3.432, 5.638, 8.481], [9.342, 2.672, 8.865], [2.927, 0.373, 10.842], [2.067, 6.935, 12.41], [5.375, 1.106, 9.698], [3.667, 7.107, 11.764], [8.142, 5.241, 11.703], [4.817, 4.224, 15.98], [1.169, 6.716, 10.015], [0.407, 1.832, 6.733], [3.043, 1.366, 8.451], [9.001, 9.326, 8.581], [4.945, 4.82, 6.352], [0.233, 7.231, 5.683], [10.136, 6.289, 14.993], [9.237, 6.753, 6.121], [3.501, 7.592, 10.217], [8.638, 3.799, 6.407], [2.546, 6.866, 9.106], [3.883, 5.871, 6.926], [1.753, 7.31, 6.209], [0.88, 7.548, 11.386], [8.163, 3.614, 11.507], [3.065, 2.73, 14.202], [9.83, 2.774, 5.906], [2.514, 5.866, 6.031], [5.71, 3.415, 8.379], [0.536, 1.244, 11.738], [1.668, 0.131, 11.841], [7.04, 8.724, 6.205], [6.712, 3.233, 10.871], [0.495, 3.137, 18.029], [8.46, 1.379, 8.387], [5.584, 2.756, 9.857], [6.127, 3.892, 13.807], [4.424, 7.41, 6.951], [8.354, 6.833, 11.589], [5.634, 8.903, 5.401], [2.143, 1.387, 14.411], [6.249, 3.685, 15.402], [9.16, 6.843, 7.744], [8.917, 5.226, 5.694], [3.74, 1.354, 9.9], [8.02, 7.342, 10.083], [3.354, 1.25, 6.882], [6.888, 8.104, 7.727], [9.922, 7.164, 11.946], [7.098, 3.296, 6.11], [4.581, 2.198, 6.371], [8.854, 0.055, 7.537], [7.218, 8.288, 15.991], [5.813, 0.048, 16.968], [1.863, 7.658, 7.828], [1.101, 9.143, 11.428], [7.386, 7.695, 12.588], [0.222, 7.232, 16.162], [8.114, 7.74, 5.458], [9.174, 1.452, 23.584], [9.563, 3.186, 19.535], [5.347, 5.095, 19.722], [6.365, 1.449, 23.635], [9.174, 4.954, 23.582], [2.978, 8.362, 20.048], [1.435, 3.201, 21.823], [3.93, 8.45, 23.586], [5.342, 8.563, 19.182], [8.069, 1.386, 19.901], [4.167, 6.755, 19.404], [10.469, 10.199, 23.211], [0.309, 6.506, 17.626], [4.225, 3.223, 19.515], [3.925, 1.457, 23.58], [8.035, 8.508, 19.922], [7.802, 1.451, 22.112], [8.275, 10.099, 17.846], [3.966, 6.7, 21.626], [5.346, 1.237, 19.511], [9.18, 8.452, 23.585], [8.11, 4.915, 20.012], [2.992, 10.296, 18.023], [3.922, 4.954, 23.586], [6.364, 4.95, 23.636], [3.96, 3.208, 21.626], [6.928, 4.923, 18.388], [5.219, 6.701, 23.211], [6.992, 8.354, 18.037], [2.553, 4.952, 22.11], [1.538, 4.89, 18.129], [9.609, 6.812, 19.517], [6.85, 1.596, 18.198], [6.685, 3.201, 21.822], [10.472, 6.701, 23.207], [0.092, 8.529, 19.539], [1.765, 7.447, 15.607], [5.759, 6.603, 17.588], [0.194, 1.366, 19.786], [9.211, 3.2, 21.628], [1.272, 5.478, 14.126], [1.609, 1.437, 18.241], [7.802, 4.951, 22.111], [4.094, 10.096, 19.628], [9.214, 10.199, 21.627], [1.115, 4.952, 23.633], [0.125, 5.021, 19.654], [9.546, 10.177, 19.581], [1.114, 1.45, 23.639], [6.371, 8.452, 23.637], [6.688, 10.2, 21.819], [5.214, 3.201, 23.209], [0.59, 1.756, 14.552], [8.599, 2.814, 12.824], [6.69, 6.702, 21.825], [5.222, 10.199, 23.21], [1.438, 10.201, 21.823], [3.964, 10.198, 21.628], [2.82, 4.898, 19.835], [9.214, 6.702, 21.625], [6.076, 10.096, 13.968], [2.557, 8.452, 22.111], [2.551, 1.452, 22.112], [5.733, 3.246, 18.179], [2.827, 1.524, 19.958], [1.441, 6.703, 21.817], [3.0, 3.074, 17.814], [10.465, 3.2, 23.212], [3.118, 6.372, 17.691], [7.806, 8.451, 22.112], [1.121, 8.45, 23.634], [2.35, 0.171, 13.344], [6.887, 0.422, 15.313], [10.378, 2.443, 12.982], [0.642, 4.138, 12.997], [4.445, 5.708, 11.844], [3.183, 3.468, 15.876], [8.185, 6.685, 18.077], [3.987, 10.213, 16.45], [5.983, 8.351, 13.57], [5.635, 6.666, 14.494], [8.696, 0.346, 15.4], [0.1, 0.275, 17.491], [6.67, 2.192, 15.887], [4.476, 8.256, 12.573], [3.497, 6.92, 15.903], [8.201, 3.19, 18.085], [7.278, 4.786, 16.14], [9.954, 8.628, 16.261], [4.89, 5.157, 13.492], [3.335, 5.745, 14.39], [1.715, 4.616, 16.015], [6.828, 6.538, 15.872]]}, "structure_after_r2SCAN": {"cell_angstrom": [10.5, 10.5, 29.0], "elements": "Si O Si O O O O O O Si O O Si O O O Si O O O Si O O O Si O O O O O Si O Si Si Si Si Si Si O O O O O Si Si O O O Si O O Si O Si Si O O Si O Si O O O O Si O O O O O Si O O Hf O O O O O O O O Hf Hf O Hf O O Hf O O O O O O O O O Hf Hf Hf Hf Hf Hf Hf O Hf O O O O O Hf Hf Hf Hf O O O Hf O O O Hf O O O Hf O O O O O Hf Hf O O O O Hf O Hf O O Ga Ga O O Ga O Ga Ti O O O O O Ti O O O Ga O O Ga", "tags": "001010011000010001111111000001010000111000110110110101100110010001101110211221221112112121212112221212111221111211212211222211222212122112121221111111111111111111111", "positions_angstrom": [[4.132, 8.754, 6.063], [2.688, 8.373, 5.361], [9.795, 9.809, 16.37], [7.721, 10.191, 6.424], [4.62, 8.314, 15.451], [3.812, 10.216, 6.671], [1.936, 1.716, 6.182], [4.106, 2.78, 10.457], [2.877, 0.568, 15.795], [5.612, 3.394, 6.775], [0.353, 2.418, 8.271], [10.269, 0.332, 6.778], [8.254, 7.881, 8.599], [9.344, 3.078, 10.399], [8.756, 3.938, 8.034], [3.432, 5.638, 8.481], [9.342, 2.672, 8.865], [3.01, 0.211, 10.771], [2.156, 6.711, 12.358], [5.416, 1.023, 9.586], [3.746, 6.975, 11.7], [8.155, 5.119, 11.681], [5.217, 3.909, 15.798], [1.195, 6.574, 9.991], [0.407, 1.832, 6.733], [3.043, 1.366, 8.451], [9.001, 9.326, 8.581], [4.945, 4.82, 6.352], [0.233, 7.231, 5.683], [10.481, 5.992, 14.905], [9.237, 6.753, 6.121], [3.504, 7.585, 10.215], [8.638, 3.799, 6.407], [2.546, 6.866, 9.106], [3.883, 5.871, 6.926], [1.753, 7.31, 6.209], [0.921, 7.357, 11.382], [8.22, 3.486, 11.518], [3.369, 2.341, 14.087], [9.83, 2.774, 5.906], [2.514, 5.866, 6.031], [5.71, 3.415, 8.379], [0.605, 1.012, 11.67], [1.755, -0.082, 11.759], [7.04, 8.724, 6.205], [6.796, 3.07, 10.835], [0.972, 2.786, 17.842], [8.46, 1.379, 8.387], [5.637, 2.66, 9.816], [6.393, 3.706, 13.547], [4.424, 7.41, 6.951], [8.386, 6.712, 11.567], [5.634, 8.903, 5.401], [2.314, 1.115, 14.321], [6.623, 3.436, 15.128], [9.16, 6.843, 7.744], [8.917, 5.226, 5.694], [3.792, 1.26, 9.866], [8.062, 7.307, 10.091], [3.354, 1.25, 6.882], [6.888, 8.104, 7.727], [9.962, 6.996, 11.945], [7.098, 3.296, 6.11], [4.581, 2.198, 6.371], [8.854, 0.055, 7.537], [7.525, 7.972, 15.814], [6.131, -0.098, 16.68], [1.863, 7.658, 7.828], [1.175, 8.937, 11.389], [7.408, 7.49, 12.622], [0.634, 6.948, 16.019], [8.114, 7.74, 5.458], [9.695, 1.07, 23.362], [10.038, 2.813, 19.307], [5.844, 4.712, 19.521], [6.886, 1.068, 23.412], [9.696, 4.573, 23.359], [3.5, 7.975, 19.817], [1.956, 2.819, 21.6], [4.451, 8.069, 23.363], [5.848, 8.232, 18.953], [8.561, 1.029, 19.682], [4.677, 6.374, 19.145], [10.99, 9.817, 22.988], [0.816, 6.22, 17.472], [4.701, 2.851, 19.277], [4.446, 1.075, 23.358], [8.546, 8.122, 19.714], [8.323, 1.07, 21.889], [8.638, 9.768, 17.639], [4.487, 6.318, 21.403], [5.84, 0.875, 19.303], [9.702, 8.071, 23.362], [8.602, 4.517, 19.794], [3.436, 9.899, 17.81], [4.443, 4.573, 23.363], [6.885, 4.568, 23.413], [4.481, 2.826, 21.403], [7.414, 4.541, 18.169], [5.74, 6.32, 22.989], [7.505, 7.942, 17.866], [3.075, 4.571, 21.887], [1.997, 4.55, 17.925], [10.117, 6.468, 19.308], [7.301, 1.239, 17.97], [7.206, 2.82, 21.599], [10.993, 6.32, 22.984], [0.578, 8.2, 19.337], [2.148, 7.199, 15.414], [6.244, 6.236, 17.476], [0.693, 0.989, 19.582], [9.732, 2.818, 21.405], [1.535, 5.161, 13.959], [2.075, 1.071, 17.993], [8.323, 4.57, 21.888], [4.576, 9.733, 19.394], [9.735, 9.818, 21.405], [1.636, 4.57, 23.41], [0.61, 4.665, 19.449], [10.021, 9.842, 19.347], [1.636, 1.069, 23.416], [6.892, 8.071, 23.414], [7.209, 9.819, 21.597], [5.735, 2.82, 22.986], [0.797, 1.598, 14.466], [8.731, 2.675, 12.814], [7.211, 6.321, 21.602], [5.743, 9.818, 22.987], [1.959, 9.82, 21.6], [4.486, 9.816, 21.406], [3.325, 4.558, 19.592], [9.736, 6.321, 21.402], [6.262, 9.944, 13.801], [3.078, 8.071, 21.889], [3.072, 1.07, 21.889], [6.198, 2.888, 17.949], [3.32, 1.151, 19.722], [1.962, 6.322, 21.595], [3.462, 2.718, 17.583], [10.986, 2.818, 22.989], [3.62, 6.037, 17.397], [8.328, 8.07, 21.89], [1.643, 8.068, 23.412], [2.435, -0.106, 13.257], [7.237, 0.222, 15.059], [10.512, 2.24, 12.893], [0.862, 3.876, 12.808], [4.597, 5.616, 11.656], [3.571, 3.222, 15.659], [8.695, 6.294, 17.869], [4.337, 9.957, 16.187], [6.014, 8.19, 13.607], [5.758, 6.363, 14.444], [9.029, -0.02, 15.167], [0.441, -0.012, 17.29], [7.145, 1.98, 15.572], [4.51, 8.072, 12.608], [3.875, 6.629, 15.62], [8.676, 2.819, 17.845], [7.666, 4.516, 15.872], [10.312, 8.311, 16.142], [5.154, 4.954, 13.223], [3.589, 5.358, 14.191], [2.052, 4.292, 15.844], [7.128, 6.232, 15.65]]}, "run_times": ["melt and quench of 2 cells with the learned potential PET-MAD, 64 runs (165 atoms): 2,139 to 5,651 s each on 4 vCPUs (AMD EPYC, Intel Xeon).", "r²SCAN relaxation, 128 runs (165 atoms): 107 to 778 s each on 16 vCPUs (AMD EPYC, Intel Xeon).", "HSE06 single point, 4 runs (165 atoms): 545 to 797 s each on 16 vCPUs (AMD EPYC)."]}